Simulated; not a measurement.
{"formula": "Y2Ga2Te", "space_group": "R-3m", "property": "phonon-limited electrical resistivity", "method": {"name": "Harmonic phonons and their coupling to the electrons by linear response in r²SCAN, without spin–orbit coupling, and then the Boltzmann equation, whose result our own script scales to the converged plasma energy", "program": "dft", "known_error": "In our tests it gave 0.35 to 1.6 times the measured resistivities of 37 compounds, and typically 0.85 times."}, "notes": ["The mesh of phonons stands for a supercell 13 Å wide. The electrons' smearing of 0.4 eV, with which the phonons were calculated, can hide a weak charge-density wave. For the sums over the Fermi surface, the phonons and their coupling were interpolated onto a much denser mesh.", "The resistivity that is given without an axis is the inverse of the conductivity's mean over directions, the mean free path is a mean too, and the plasma energy a root mean square.", "The wire is a square one along the best of three directions at right angles, whose walls scatter every electron diffusely. Wires in other directions may differ: in our two tests on cubic metals, they gave up to 7% more in NiAl, and about twice as much in ReO₃.", "In our tests on 20 superconductors, λ in r²SCAN was typically 1.5 times the value inferred from experiment."], "caution": "Some of these results are doubtful; see the notes after them.", "structure": {"cell": {"a": 4.189, "c": 24.037}, "sites": [["Y", "6c", 0, 0, 0.4158], ["Ga", "6c", 0, 0, 0.1798], ["Te", "3a", 0, 0, 0]], "relaxed_in": "r²SCAN", "starting_structure": "a guess, made by putting other elements into another crystal's structure, and relaxing or resizing it with learned potentials"}, "values": {"resistivity_300K_microohm_cm": 28, "resistivity_by_axis_300K_microohm_cm": {"a": 26, "c": 32}, "resistivity_rise_300K_percent_per_K": 0.36, "resistivity_77K_microohm_cm": 4.3, "resistivity_of_8nm_wire_along_best_of_three_axes_300K_microohm_cm": 95, "current_weighted_mean_free_path_300K_nm": 19, "drude_lifetime_300K_fs": 31, "electronic_thermal_conductivity_by_wiedemann_franz_300K_W_per_m_K": 26, "plasma_energy_eV": 2.4, "plasma_energy_by_axis_eV": {"a": 2.4, "c": 2.4}, "root_mean_square_fermi_speed_1e6_m_per_s": 0.59, "states_of_both_spins_at_fermi_level_per_eV_per_atom": 0.15, "electron_phonon_coupling_lambda": 0.12, "transport_electron_phonon_coupling": 0.14, "phonon_energy_below_which_half_of_the_transport_coupling_lies_meV": 19, "phonon_energy_below_which_half_of_the_resistivity_at_77K_lies_meV": 16}, "ground_state": {"method": "r²SCAN", "program": "dft", "energy_above_hull_meV_per_atom": 0, "magnetic_order": "none"}, "notes_on_the_results": {"notes": ["In μΩ cm, the resistivity is 1207 times the transport coupling, λ_tr, over the square of the plasma energy in eV, times 0.96 for how fully 300 K excites the phonons, and times 1.00 for the rest: the current favours the states that scatter least, and the bands change within kT of the Fermi level. The rise with temperature and the value at 77 K are by Ziman's formula, which at 77 K lay 10 to 80% above the full Boltzmann equation in our tests.", "The mean free path isn't scaled to the converged plasma energy, and its convergence with the mesh for the Fermi surface wasn't checked. With an eighth of the points on the mesh for the Fermi surface, the resistivity comes out within 1%, and the wire's differs by under 1%. The full mesh's density of states is within 3% of the converged one. The phonons' own mesh wasn't refined. At q = (0, 0, 1.5) and q = (0.5, 0, 0.5) in the reciprocal axes of the cell that is given, where a distortion would double the primitive cell, the phonons are merely interpolated, so an instability there could be missed."]}, "run_times": {"this_property": ["r²SCAN single point, 2 runs (5 atoms): 4 s (100 k-points) and 8 s (722 k-points) on 4 vCPUs (Intel Xeon).", "r²SCAN relaxation (5 atoms, 392 k-points, 2 steps): 9 s on 4 vCPUs (Intel Xeon).", "r²SCAN DFPT electron–phonon coupling with its ground state, Boltzmann resistivity and Eliashberg equations (5 atoms, 432 k-points, 16-point q-mesh, 8,192-point fine k- and q-mesh): 4.3 min on 60 vCPUs (Intel Xeon).", "Together these used 4.3 vCPU-hours."]}}